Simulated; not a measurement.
{"formula": "Na3Gd(CO3)3", "space_group": "Ama2", "property": "band gap", "method": {"name": "HSE06, without phonons or spin–orbit coupling", "program": "dft"}, "notes": ["Whether the gap is direct is left open, since the calculated cell is nearly 2 copies of a smaller one, whose bands it folds together.", "HSE06 with spin–orbit coupling isn't set up here for magnets.", "The remaining notes are on the crystal's structure and ground state.", "r²SCAN can choose the wrong magnetic order, or give one to a crystal that really has none."], "caution": "The crystal's structure or ground state is in some doubt; see the notes after the results.", "values": {"band_gap_eV": 6.76, "gap_type": null, "least_direct_gap_eV": null, "band_gap_with_spin_orbit_eV": null}, "structure": {"cell": {"a": 9.917, "b": 10.948, "c": 7.088}, "sites": [["Na", "4a", 0, 0, 0], ["Na", "4b", 0.25, 0.0181, 0.3167], ["Na", "4b", 0.25, 0.2955, 0.4301], ["Gd", "4b", 0.25, 0.2279, 0.9291], ["C", "4b", 0.25, 0.0122, 0.702], ["C", "8c", 0.0013, 0.2947, 0.7563], ["O", "4b", 0.25, 0.0097, 0.8864], ["O", "4b", 0.25, 0.1169, 0.6215], ["O", "4b", 0.25, 0.4128, 0.108], ["O", "8c", 0.0119, 0.1935, 0.8447], ["O", "8c", 0.1093, 0.3589, 0.7303], ["O", "8c", 0.1134, 0.1662, 0.1982]], "relaxed_in": "r²SCAN", "starting_structure": "a measured one from the Crystallography Open Database"}, "ground_state": {"method": "r²SCAN", "program": "dft", "energy_above_hull_meV_per_atom": 0, "band_gap_eV": 4.44, "magnetic_order": "ferromagnetic", "kind_of_order_is_decided_in_this_method": false}, "notes_on_the_results": {"notes": ["The remaining notes are on the crystal's structure and ground state.", "The magnetic order is undecided, since the lowest states are too close to rank with confidence.", "The gap depends on the order: in r²SCAN and on the same k-points, another state, with opposed spins and no net moment, has a gap that is 0.06 eV wider."], "on_the_method": {"known_error": "In our tests on 19 crystals other than halides to which it gave over 6 eV, HSE06 missed the measured gap, mostly an edge of absorption, by 0.65 eV on average, and was usually too narrow."}}, "run_times": {"this_property": ["HSE06 single point with band energies (32 atoms, 18 k-points, bands at 5 k-points, spin-polarised): 2.2 min on 16 vCPUs (AMD EPYC)."]}}